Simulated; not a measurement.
{"formula": "Li2Tm3Ge3", "space_group": "Cmcm", "property": "relaxed structure and formation energy", "method": {"name": "r²SCAN", "program": "our DFT code", "known_error": "On compounds of trivalent lanthanides with 4f in the core in our tests, it missed measured volumes by 1.5% and five formation enthalpies by 0.1 eV per atom on average. Its competing phases and elements may have used one too. Put on one zero, their energies agreed within 0.13 meV per atom in nine of ten, but about one magnetic run in fifty ended in another state."}, "notes": ["A learned potential took the relaxation's first steps, and DFT finished it. No distortion of lower symmetry was looked for, except any that an order of spins or orbitals brings, so the crystal may be unstable against one.", "The hull is built from a list of measured and predicted phases of these elements, in the same method. Most of those were relaxed by a learned potential and then loosely by DFT, which in a few left the potential's cell as it was.", "The states at the Fermi level are averaged over about 0.1 eV.", "A label such as Tm1 counts that element's sites, in the structure's order.", "Our list of phases has no other structure of this formula, so none was compared.", "Tm is calculated as trivalent, with its 4f electrons held in the core, so their moment and levels are left out. Its PAW file is pslibrary's, regenerated with an added f projector that was set by agreement with VASP.", "Holding 4f in the core leaves false steps in formation energy from one lanthanide to the next. The energy above the hull mostly cancels these steps. A frozen 4f shell overstates the lanthanides' contraction. In our r²SCAN tests against measured cells, insulators' volumes were typically 2% too large with Pr or Nd and 1 to 2% too small with Dy to Tm, against 0.5% too large with Y, La or Lu.", "r²SCAN can give a metal moments that are too large, or that the real one lacks, and can choose the wrong order."], "caution": "Some of these results are doubtful; see the notes after them.", "values": {"formation_energy_eV_per_atom": -0.764, "energy_above_hull_meV_per_atom": 86, "band_gap_eV": 0.0, "states_at_fermi_level_per_eV_per_atom": 0.22, "unenhanced_sommerfeld_coefficient_mJ_per_K2_per_mol_of_atoms": 0.53, "density_g_per_cm3": 7.66, "volume_Å3_per_atom": 20.02, "magnetic_order_without_4f_moments": "ferromagnetic", "kind_of_order_is_decided_in_this_method": false, "net_moment_without_4f_moments_μB_per_formula_unit": 0.93, "dimensions_of_bonding": 3, "is_polar": false, "nearest_neighbours_Å": {"Li–Ge": 2.52, "Tm–Ge": 2.88}, "neighbours": {"Li": "4 Ge (2 at 2.52, 1 at 2.65 and 1 at 2.68 Å), 2 Li at 3.09 Å and 6 Tm (2 at 3.14, 1 at 3.18 and 3 at 3.29 Å)", "Tm1": "5 Ge (2 at 2.88, 2 at 2.98 and 1 at 3.41 Å), 4 Li at 3.29 Å and 6 Tm (4 at 3.63 and 2 at 3.71 Å)", "Tm2": "6 Ge (4 at 2.98 and 2 at 3.08 Å), 4 Li (2 at 3.14, 1 at 3.18 and 1 at 3.29 Å) and 5 Tm (3 at 3.63, 1 at 3.70 and 1 at 3.71 Å)", "Ge1": "2 Li at 2.68 Å (125° apart) and 7 Tm (6 at 2.98 and 1 at 3.41 Å)", "Ge2": "3 Li (2 at 2.52 and 1 at 2.65 Å), 1 Ge at 2.53 Å and 5 Tm (1 at 2.88, 2 at 2.98 and 2 at 3.08 Å)"}, "lowest_mixture_of_other_formulas": [{"formula": "LiTmGe", "space_group": "P-62m", "share_of_atoms": 0.625, "formation_energy_eV_per_atom": -0.806, "structure_is_from": "the Materials Project"}, {"formula": "LiTm4Ge4", "space_group": "Pnma", "share_of_atoms": 0.375, "formation_energy_eV_per_atom": -0.923, "structure_is_from": "the Materials Project"}], "energy_above_that_mixture_meV_per_atom": 86}, "structure": {"cell": {"a": 4.146, "b": 11.105, "c": 13.917}, "sites": [["Li", "8f", 0, 0.2205, 0.0788], ["Tm", "4c", 0, 0.6387, 0.25], ["Tm", "8f", 0, 0.0721, 0.617], ["Ge", "4c", 0, 0.3315, 0.25], ["Ge", "8f", 0, 0.4011, 0.5452]], "relaxed_in": "r²SCAN", "before_relaxation": {"source": "a calculated one from the Materials Project", "space_group": "Cmcm", "cell": {"a": 4.202, "b": 10.968, "c": 14.045}, "sites": [["Li", "8f", 0, 0.2193, 0.0842], ["Tm", "4c", 0, 0.6383, 0.25], ["Tm", "8f", 0, 0.0743, 0.6149], ["Ge", "4c", 0, 0.3357, 0.25], ["Ge", "8f", 0, 0.3977, 0.5448]]}}, "notes_on_the_results": {"notes": ["Its only moments lie outside the 4f shells of Tm. The real crystal's order would be set by the 4f moments, which are left out.", "The formation energy is relative to bcc Li, hcp Tm (taken without spin, though weak 5d moments would lower it by about 25 meV per atom) and diamond Ge.", "The relaxed crystal is itself among the listed phases, one from the Materials Project, and the Materials Project or the COD lists a sample in its space group.", "The magnetic order is undecided, since a rougher run with opposed spins, which are slight within the atomic spheres, ended near or below parallel spins and wasn't followed up.", "It has no gap, as the valence and conduction bands overlap, by at least 0.67 eV."]}, "run_times": {"relaxation_and_ground_state": ["Our DFT code, r²SCAN single point, 2 runs (16 atoms): 23 s (180 k-points, light settings) and 25 s (40 k-points, spin-polarised) on 4 vCPUs (AMD EPYC).", "Our DFT code, r²SCAN single point, 9 runs: from 12 s (16 atoms, 180 k-points, spin-polarised, light settings) to 34 s (16 atoms, 288 k-points, spin-polarised) on 16 vCPUs (AMD EPYC), summing to 3.0 min.", "Our DFT code, r²SCAN relaxation, 2 runs (16 atoms, 180 k-points): 27 s (6 steps) and 38 s (spin-polarised, 5 steps) on 16 vCPUs (AMD EPYC).", "Our DFT code, r²SCAN single point with band energies, 3 runs (16 atoms, 288 k-points, spin-polarised): from 29 s (bands at 17 k-points) to 45 s (bands at 150 k-points) on 16 vCPUs (AMD EPYC), summing to 1.8 min.", "Together these used 96 vCPU-minutes."]}}